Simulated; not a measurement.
{"formula": "CaZrV2O8", "space_group": "I-4m2", "property": "Seebeck coefficient against doping and temperature", "of": {"carriers": "electrons"}, "method": {"name": "Boltzmann equation at a constant relaxation time, on HSE06's bands with spin–orbit coupling, as our own script fitted them to its levels and r²SCAN's", "program": "The DFT code and BoltzTraP2 26.3.1", "known_error": "In our only tests with gaps over 1 eV in r²SCAN, on three oxides and TiCoSb, whose gaps reach 2.2 eV, it fell short of all 14 measured coefficients, typically by a third."}, "notes": ["BoltzTraP2 interpolated the bands from 98 k-points that symmetry leaves distinct, and misses further points near the edges by about 1 meV.", "Each mass is that of one parabolic band with as many electrons and the same conductivity or Seebeck coefficient.", "The values without an axis are for grains of all orientations side by side.", "While one sign of carrier conducts, the coefficient depends on how the relaxation time changes with energy, and not on its length. The second set of values has scattering in proportion to the density of states, which in doped crystals missed measurements by more, nearly always falling short, and sometimes had the wrong sign.", "The highest power factor is sought among the dopings of 10¹⁷ to 10²¹ per cm³ that give the coefficient the carriers' own sign, and leave the Fermi level within 0.5 eV of the gap.", "Doping only moves the Fermi level in the static crystal's bands, which is crude at 10²¹ per cm³. Phonon drag and polarons are left out, and whether the crystal can be so doped or so heated isn't calculated.", "The remaining notes are on the crystal's structure and ground state.", "In our tests on thirteen oxides of pentavalent V, the gap in r²SCAN was from 13% narrower than the measured one to 30% wider, and more often wider."], "values": {"net_doping_per_cm3": [1e+18, 1e+19, 1e+20, 1e+21], "seebeck_coefficient_microvolt_per_K": {"300 K": [-485, -290, -118, -30], "600 K": [-576, -379, -191, -59], "900 K": [-630, -432, -240, -85]}, "seebeck_coefficient_with_scattering_by_density_of_states_microvolt_per_K": {"300 K": [-434, -242, -83, -13], "600 K": [-525, -328, -145, -28], "900 K": [-576, -379, -189, -42]}, "seebeck_coefficient_by_axis_microvolt_per_K": {"a": {"300 K": [-486, -290, -118, -31], "600 K": [-577, -380, -192, -61], "900 K": [-632, -434, -241, -87]}, "c": {"300 K": [-485, -290, -117, -29], "600 K": [-575, -378, -190, -57], "900 K": [-628, -430, -238, -81]}}, "conductivity_over_relaxation_time_1e18_per_ohm_m_s": {"300 K": [0.029, 0.29, 2.9, 24], "600 K": [0.028, 0.28, 2.7, 23], "900 K": [0.027, 0.27, 2.6, 23]}, "conductivity_over_relaxation_time_by_axis_1e18_per_ohm_m_s": {"a": {"300 K": [0.027, 0.27, 2.6, 22], "600 K": [0.026, 0.26, 2.5, 22], "900 K": [0.025, 0.25, 2.4, 21]}, "c": {"300 K": [0.034, 0.34, 3.3, 27], "600 K": [0.033, 0.32, 3.2, 26], "900 K": [0.031, 0.31, 3.0, 25]}}, "fermi_level_above_the_conduction_band_bottom_eV": {"300 K": [-0.08, -0.02, 0.07, 0.35], "600 K": [-0.22, -0.1, 0.05, 0.34], "900 K": [-0.38, -0.2, 0.0, 0.32]}, "conductivity_mass_in_electron_masses": {"300 K": [0.96, 0.96, 0.99, 1.2], "600 K": [1.0, 1.0, 1.0, 1.2], "900 K": [1.1, 1.1, 1.1, 1.2]}, "seebeck_mass_in_electron_masses": {"300 K": [0.94, 0.94, 0.95, 1.0], "600 K": [0.95, 0.95, 0.96, 1.0], "900 K": [0.96, 0.96, 0.97, 0.99]}, "highest_power_factor_over_relaxation_time_1e10_W_per_m_K2_s": {"300 K": 4.0, "600 K": 11, "900 K": 19}, "doping_at_that_power_factor_per_cm3": {"300 K": 8e+19, "600 K": 2e+20, "900 K": 4e+20}, "seebeck_coefficient_at_that_power_factor_microvolt_per_K": {"300 K": -130, "600 K": -137, "900 K": -141}, "gap_of_these_bands_eV": 3.98}, "structure": {"cell": {"a": 7.011, "c": 6.143}, "sites": [["Ca", "2a", 0, 0, 0], ["Zr", "2c", 0, 0.5, 0.25], ["V", "2b", 0, 0, 0.5], ["V", "2d", 0, 0.5, 0.75], ["O", "8i", 0.1964, 0, 0.6649], ["O", "8i", 0.3219, 0, 0.0612]], "relaxed_in": "r²SCAN", "starting_structure": "a calculated one from the Materials Project"}, "ground_state": {"method": "r²SCAN", "program": "dft", "energy_above_hull_meV_per_atom": 0, "magnetic_order": "none"}, "notes_on_the_results": {"notes": ["The bands are r²SCAN's, corrected by a fit to HSE06's own levels at 44 k-points. Near the edges the fit misses a point that is left out of it by about 3 meV, on average.", "The bands have a gap of 3.98 eV, against a gap of 2.89 eV in r²SCAN with spin–orbit coupling.", "Within 0.3 eV of their bottom, the conduction bands have minima at Γ (one valley)."]}, "run_times": {"this_property": ["r²SCAN+SOC single point with band energies, 3 runs (12 atoms, 4×4×4 k-mesh): from 12 s (bands at 13 k-points) to 24 s (bands at 77 k-points) on 16 vCPUs (AMD EPYC), summing to 51 s.", "r²SCAN+SOC single point with band energies (12 atoms, 4×4×4 k-mesh, bands at 6 k-points): 18 s on 4 vCPUs (AMD EPYC).", "Gaussian-process model of a hybrid's correction to the bands, 3 runs: 1 to 3 s each on 4 vCPUs (AMD EPYC), summing to 5 s.", "HSE06+SOC single point with band energies, 2 runs (12 atoms, 3×3×3 k-mesh, light settings): 83 s (bands at 17 k-points) and 2.1 min (bands at 21 k-points) on 16 vCPUs (AMD EPYC).", "BoltzTraP2, band interpolation and Boltzmann transport (12 atoms, 18 bands, 98 irreducible k-points): 9 s on 4 vCPUs (AMD EPYC).", "BoltzTraP2, band interpolation and search for valleys (12 atoms, 18 bands, 98 irreducible k-points): 3 s on 4 vCPUs (AMD EPYC).", "Together these used 72 vCPU-minutes."]}}